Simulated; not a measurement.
{"formula": "Ge3N4", "space_group": "P6_3/m", "property": "relaxed structure and ground state", "method": {"name": "MS2", "program": "VASP 6.6.1", "in_general": "The crystal is relaxed with density functional theory in VASP, a plane-wave PAW code, using MS2, a meta-GGA functional, with spin. DFT starts from a learned potential's guess (PET-MAD or PET-OMat) where that lies near the starting structure, and from the starting structure too where the guess goes far. A few collinear magnetic orders are tried wherever a moment survives, and the relaxation keeps the starting symmetry unless such an order lowers it. All this is at 0 K, for perfectly ordered crystals, without zero-point energy, spin–orbit coupling, a Hubbard U or long-range dispersion forces. VASP gives the energies, forces and stresses, and our own optimiser moves the atoms and the cell, with the stress corrected for the finite cutoff. In our tests, runs on one structure settled in states up to 0.17 eV per atom apart, and volumes were up to 8% too small."}, "structure": {"cell": {"a": 8.051, "c": 3.085}, "sites": [["Ge", "6h", 0.17, 0.4063, 0.25], ["N", "2c", "1/3", "2/3", 0.25], ["N", "6h", 0.3301, 0.3037, 0.25]], "relaxed_in": "MS2", "starting_structure": "a calculated one from the Materials Project", "before_relaxation": {"space_group": "P6_3/m", "cell": {"a": 8.051, "c": 3.084}, "sites": [["Ge", "6h", 0.1709, 0.4063, 0.25], ["N", "2c", "1/3", "2/3", 0.25], ["N", "6h", 0.3304, 0.3031, 0.25]]}}, "values": {"volume_Å3_per_atom": 12.37, "density_g_per_cm3": 5.25, "formation_energy_eV_per_atom": -0.137, "band_gap_eV": 2.39, "least_direct_gap_eV": 2.39, "magnetic_order": "none"}, "notes_on_the_results": {"notes": ["Relaxed Ge₃N₄: space group P6_3/m, 14 atoms in the primitive cell, 12.37 Å³ per atom, 5.25 g/cm³", "Neighbours: Ge has 4 N (1 at 1.83, 2 at 1.84 and 1 at 1.85 Å) [GeN₄ tetrahedron, angles 104 to 114°]. N1 has 3 Ge at 1.83 Å. N2 has 3 Ge (2 at 1.84 and 1 at 1.85 Å). The shortest Ge–Ge distance is 3.08 Å.", "Formation energy: −0.137 eV per atom, from Ge (space group Fd-3m) and N₂ molecules.", "Magnetism: no moments survive from a start with parallel spins.", "Band gap (MS2): 2.39 eV, direct, at Γ."]}, "run_times": {"this_calculation": ["VASP, MS2 single point, 2 runs (14 atoms): 5.8 min (160 k-points) and 7.2 min (54 k-points, spin-polarised, light settings) on 4 vCPUs (AMD EPYC).", "The learned potential PET-OMat, finite-difference Hessian to precondition DFT's relaxation (14 atoms): 10 s on 4 vCPUs (AMD EPYC).", "VASP, MS2 relaxation (14 atoms, 54 k-points, 4 steps): 4.4 min on 16 vCPUs (AMD EPYC).", "VASP, MS2 single point with band energies (14 atoms, 72 k-points, bands at 70 k-points): 4.7 min on 16 vCPUs (AMD EPYC).", "Together these used 3.3 vCPU-hours."]}}